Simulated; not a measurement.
{"formula": "Li3RaSb2", "space_group": "C2/m", "property": "refractive index and optical absorption", "method": {"name": "r²SCAN+rVV10 by independent particles, moved to HSE06's gap, without excitons, local fields, phonons or spin–orbit coupling", "program": "dft", "known_error": "In our tests on 54 crystals with direct gaps over 1.2 eV, it missed the refractive index measured below the gap by 3% on average, while Abbe numbers were about a quarter too high, and absorption near the edge was often only half the measured."}, "notes": ["Local fields, which are strong in a molecule or a molecular ion, would lower the index most along its bonds, and can halve the birefringence. If p, d or f levels of Sb form a band edge, spin–orbit coupling mixes them, which can brighten a weak or forbidden transition, though not one that parity forbids, and can shrink the spread between polarisations.", "Coordinates of k are in the reciprocal axes of the conventional cell.", "The remaining notes are on the crystal's structure and ground state.", "Nearly all the compounds of Ra from which the hull is built are copies of like elements' compounds, so a missing competing phase is likelier than usual."], "caution": "Some of these results are doubtful; see the notes after them.", "structure": {"cell": {"a": 17.16, "b": 4.826, "c": 8.455, "beta": 114.11}, "sites": [["Li", "4i", 0.0242, 0, 0.3513], ["Li", "4i", 0.3143, 0, 0.5448], ["Li", "4i", 0.3968, 0, 0.3148], ["Ra", "4i", 0.1519, 0, 0.0838], ["Sb", "4i", 0.1764, 0, 0.6586], ["Sb", "4i", 0.4798, 0, 0.8181]], "relaxed_in": "r²SCAN+rVV10", "starting_structure": "a guess, made by putting other elements into another crystal's structure, with its cell estimated from like compounds, by learned potentials and a fit to DFT's volumes"}, "values": {"refractive_index_at_long_wavelengths": 3.1, "electronic_permittivity": 9.6, "refractive_index_at_589_nm": 3.51, "refractive_index_at_589_nm_by_polarisation": {"along b": 3.35, "perpendicular to the bc plane": 3.47, "along c": 3.7}, "birefringence_at_long_wavelengths": 0.302, "birefringence_at_589_nm": 0.342, "abbe_number": null, "onset_of_direct_absorption_at_1_per_μm_eV": 1.15, "onset_above_band_gap_eV": 0.67, "onset_of_direct_absorption_at_10_per_μm_eV": 1.9, "direct_absorption_at_589_nm_per_μm": 11, "efficiency_of_an_ideal_solar_cell_0.5_μm_thick_by_direct_absorption_percent": 8.7}, "ground_state": {"method": "r²SCAN+rVV10", "program": "dft", "energy_above_hull_meV_per_atom": 17, "magnetic_order": "none"}, "notes_on_the_results": {"notes": ["Every transition is moved up by 0.21 eV, which makes the least direct gap 0.95 eV, as in HSE06. The band gap in HSE06 is 0.48 eV, and without phonons nothing is absorbed between the two.", "The transition across r²SCAN+rVV10's least direct gap, at a point near k = (0.43, 0, −0.49), is weak: its Kane energy 2|p|²/m is 0.07 eV, as a mean over polarisations. The first transition at that point whose mean Kane energy is 1 eV or more lies 1.59 eV higher.", "Some polarisation reaches 1 per μm at 1.12 eV, and at 1.22 eV all of them do, a spread of 0.10 eV. The first polarisation lies along b and the last at 3° from a, 90° apart.", "Up to 8 eV, the mean ε₂, smoothed by 0.1 eV, has peaks of 13 at 2.8 eV and 12 at 4.6 eV.", "Light of 589 nm lies above the direct gap, so the index there is the real part of a complex one, which we haven't tested and which can change fast with the wavelength. The mean index rises by 0.5368 from 656 to 486 nm, for an Abbe number of 4.7, which doesn't count, since the crystal absorbs at or near those wavelengths.", "Sunlight (AM1.5G) offers 66.8 mA/cm² above the band gap of 0.48 eV, of which a film 500 nm thick on a mirror, with no reflection at its front, absorbs 43.7 by direct transitions. With only the radiative loss of a perfect absorber with that gap, a film's efficiency would be 8.7%. With so indirect a gap a real film also absorbs with a phonon's help, as silicon does, and could be far more efficient.", "Spin–orbit coupling, which is left out, narrows the least direct gap by 0.07 eV, and may move the onsets by as much.", "The onsets share the error of HSE06's gap. In our tests on 27 semiconductors to which it gave under 1 eV, HSE06 missed the measured gap by 0.2 eV on average.", "The remaining notes are on the crystal's structure and ground state.", "In r²SCAN+rVV10, a gap as narrow as this crystal's is often half the real one, or less."]}, "run_times": {"this_property": ["HSE06 single point with band energies, 3 runs (12 atoms, 48 k-points): from 27 s (bands at 10 k-points) to 31 s (bands at 11 k-points) on 32 vCPUs (Intel Xeon), summing to 87 s.", "r²SCAN+rVV10 single point with independent-particle optics, 2 runs (12 atoms, 120 k-points): 35 s (1 k-point for the optics, 29 empty bands) and 5.6 min (68 empty bands, k·p interpolation between the k-points) on 16 vCPUs (Intel Xeon).", "Together these used 2.4 vCPU-hours."]}}